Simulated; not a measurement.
{"formula": "MnTe2", "space_group": "Pnnm", "property": "surface energy and work function", "of": {"face": "(1 1 0)", "termination": "Te, with Te at 1.07 Å and 2 Mn at 1.89 Å beneath it as cut"}, "method": {"name": "r²SCAN on a slab", "program": "dft", "known_error": "In our r²SCAN tests on four faces of Fe and Ni, work functions were 0.25 to 1.0 eV too low, and Fe's mean surface energy matched measurement; other magnets' are untested."}, "notes": ["The slab was started in the crystal's magnetic order, and no other was tried at the face.", "The surface stress is rough: in our test on one face of a metal, it went from 0.8 to 1.9 N/m with the mesh and the thickness.", "The moments are sizes, for each element's outermost atoms, however deep those lie. Each is within a sphere whose radius is about 0.4 of its atom's shortest bond, so a change in that bond at the face changes the value by that alone.", "The cut breaks 5.2 Mn–Te (2.86 Å) and 5.2 Te–Te (2.79 Å) bonds per nm², for the two new faces together.", "The slab is bare and stoichiometric. A learned potential (PET-OMat) chose its cut and starting positions, from which r²SCAN relaxed it. A reconstruction may have been missed, and no other thickness was tried.", "The values leave out spin–orbit coupling.", "The remaining notes are on the crystal's structure and ground state.", "r²SCAN can give a metal moments that are too large, or that the real one lacks, and can choose the wrong order.", "r²SCAN's large moments on Mn made several metals' volumes over 5% too large in our tests."], "caution": "The crystal's structure or ground state is in some doubt; see the notes after the results.", "values": {"surface_energy_J_per_m2": 0.46, "work_function_eV": 5.36, "tensile_surface_stress_averaged_over_directions_N_per_m": 1.2, "outer_atoms_move_out_from_slab_middle_A": {"Te": -0.22}, "moment_within_spheres_of_topmost_atoms_μB": {"Mn": 4.07}, "their_moment_within_spheres_in_the_crystal_μB": {"Mn": 4.34}}, "structure": {"cell": {"a": 5.733, "b": 6.959, "c": 4.289}, "sites": [["Mn", "2a", 0, 0, 0], ["Te", "4g", 0.1937, 0.3786, 0]], "relaxed_in": "r²SCAN", "starting_structure": "a calculated one from the Materials Cloud three-dimensional crystals database, as copied in the data set Massive Atomic Diversity", "slab": {"atoms": 18, "thickness_A": 13.3, "surface_cell": {"a": 4.29, "b": 9.02, "gamma": 90.0}}}, "ground_state": {"method": "r²SCAN", "program": "dft", "energy_above_hull_meV_per_atom": 26, "magnetic_order": "antiferromagnetic"}, "notes_on_the_results": {"notes": ["The remaining notes are on the crystal's structure and ground state.", "The crystal lies 26 meV per atom above another structure of this formula, a measured one (COD 1011352) in space group Pa-3."]}, "run_times": {"this_property": ["The learned potential PET-OMat, first guess at the structure, which DFT may not use (6 atoms): 7 s on 4 vCPUs (Intel Xeon).", "The learned potential PET-OMat, screening and relaxations of candidate slabs, 4 runs (at most 96 atoms): from 23 s (1 face) to 3.1 min (13 faces) on 16 vCPUs, summing to 4.3 min.", "r²SCAN relaxation in a fixed cell, 3 runs (spin-polarised, cell with vacuum): from 60 s (12 atoms, 63 k-points, 6 steps) to 1.7 min (12 atoms, 54 k-points, 9 steps) on 16 vCPUs (AMD EPYC), summing to 4.0 min.", "r²SCAN single point, 6 runs (spin-polarised): from 22 s (6 atoms, 1,170 k-points) to 56 s (12 atoms, 130 k-points, cell with vacuum) on 16 vCPUs (AMD EPYC), summing to 3.9 min.", "Together these used 3.3 vCPU-hours.", "These runs were for 3 cuts of its faces together."]}}